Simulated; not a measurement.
{"formula": "Ti2GaN", "space_group": "P6_3/mmc", "property": "relaxed structure and ground state", "method": {"name": "vdW-DF-cx", "program": "VASP 6.6.1", "in_general": "The crystal is relaxed with density functional theory in VASP, a plane-wave PAW code, using vdW-DF-cx, a nonlocal van der Waals functional, with spin. DFT starts from a learned potential's guess (PET-MAD or PET-OMat) where that lies near the starting structure, and from the starting structure too where the guess goes far. A few collinear magnetic orders are tried wherever a moment survives, and the relaxation keeps the starting symmetry unless such an order lowers it. All this is at 0 K, for perfectly ordered crystals, without zero-point energy, spin–orbit coupling or a Hubbard U. VASP gives the energies, forces and stresses, and our own optimiser moves the atoms and the cell, with the stress corrected for the finite cutoff."}, "values": {"volume_Å3_per_atom": 12.73, "density_g_per_cm3": 5.85, "formation_energy_eV_per_atom": -1.349, "band_gap_eV": 0.0, "magnetic_order": "none"}, "structure": {"cell": {"a": 2.984, "c": 13.205}, "sites": [["Ti", "4f", "1/3", "2/3", 0.5868], ["Ga", "2c", "1/3", "2/3", 0.25], ["N", "2a", 0, 0, 0]], "relaxed_in": "vdW-DF-cx", "starting_structure": "a calculated one from the Materials Project", "before_relaxation": {"space_group": "P6_3/mmc", "cell": {"a": 3.001, "c": 13.27}, "sites": [["Ti", "4f", "1/3", "2/3", 0.5872], ["Ga", "2c", "1/3", "2/3", 0.25], ["N", "2a", 0, 0, 0]]}}, "notes_on_the_results": {"notes": ["Relaxed Ti₂GaN: space group P6_3/mmc, 8 atoms in the primitive cell, 12.73 Å³ per atom, 5.85 g/cm³", "Neighbours: Ti has 3 N at 2.07 Å, 3 Ga at 2.76 Å and 9 Ti (3 at 2.87 and 6 at 2.98 Å). Ga has 6 Ti at 2.76 Å and 6 Ga at 2.98 Å [anticuboctahedron]. N has 6 Ti at 2.07 Å [NTi₆ octahedron].", "Formation energy: −1.349 eV per atom, from ω-Ti (space group P6/mmm; vdW-DF-cx puts this form 14 meV per atom lower than hcp Ti), α-Ga (space group Cmce) and N₂ molecules.", "Magnetism: no moments. No lower state came from starting with parallel spins.", "Band gap (vdW-DF-cx): none, so it is a metal. The density of states at the Fermi level, averaged over about 0.1 eV, is 0.40 per eV per atom."]}, "run_times": {"this_calculation": ["VASP, vdW-DF-cx single point, 4 runs (8 atoms): from 40 s (363 k-points, light settings) to 68 s (363 k-points, spin-polarised, light settings) on 16 vCPUs, summing to 3.6 min.", "The learned potential PET-OMat, finite-difference Hessian to precondition DFT's relaxation, 2 runs (8 atoms): 10 to 14 s each on 4 vCPUs (Intel Xeon).", "VASP, vdW-DF-cx relaxation, 2 runs (8 atoms, 3 steps): 2.4 min (300 k-points) and 2.9 min (507 k-points) on 16 vCPUs.", "VASP, vdW-DF-cx single point with band energies (8 atoms, 507 k-points, bands at 108 k-points): 1.9 min on 16 vCPUs (AMD EPYC).", "Together these used 2.9 vCPU-hours."]}}